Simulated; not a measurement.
{"formula": "RaFeAsO", "space_group": "P4/nmm", "property": "relaxed structure and formation energy", "method": {"name": "r²SCAN", "program": "dft", "known_error": "On magnetic metals in our tests, it missed measured formation enthalpies by 0.08 eV per atom and volumes by 2% on average."}, "notes": ["The hull is built from a list of measured and predicted phases of these elements, in the same method. Most of those were relaxed by a learned potential and then loosely by DFT, which in a few left the potential's cell as it was.", "In our tests the cohesive energies of 22 transition metals missed by 0.4 eV per atom on average, and a compound carries its elements' errors in proportion.", "The states at the Fermi level are averaged over about 0.1 eV.", "Our list of phases has no other structure of this formula, so none was compared.", "Nearly all the compounds of Ra from which the hull is built are copies of like elements' compounds, so a missing competing phase is likelier than usual.", "Radium has no stable isotope, so this crystal is radioactive.", "In square sheets of Fe in tetrahedra, r²SCAN gives moments that are too large, and often a gap. Real crystals with such sheets are mostly metals, with smaller moments or, as in FeSe and LiFeAs, no magnetic order.", "r²SCAN can give a metal moments that are too large, or that the real one lacks, and can choose the wrong order."], "values": {"formation_energy_eV_per_atom": -1.14, "energy_above_hull_meV_per_atom": 283, "cohesive_energy_eV_per_atom": 4.1, "band_gap_eV": 0.0, "states_at_fermi_level_per_eV_per_atom": 0.68, "unenhanced_sommerfeld_coefficient_mJ_per_K2_per_mol_of_atoms": 1.6, "density_g_per_cm3": 6.5, "volume_Å3_per_atom": 23.83, "magnetic_order": "ferrimagnetic", "kind_of_order_is_decided_in_this_method": true, "net_moment_μB_per_formula_unit": 0.29, "formation_energy_with_spin_orbit_eV_per_atom": -1.147, "band_gap_with_spin_orbit_eV": 0.0, "states_at_fermi_level_with_spin_orbit_per_eV_per_atom": 0.69, "dimensions_of_bonding": 3, "is_polar": false, "nearest_neighbours_Å": {"Fe–As": 2.44, "Ra–O": 2.56}, "neighbours": {"Ra": "4 O at 2.56 Å [RaO₄, all to one side, with angles of 71 and 111°]", "Fe": "4 As at 2.44 Å and 4 Fe at 2.97 Å [FeAs₄ tetrahedron, angles 105 to 119°]", "As": "4 Fe at 2.44 Å", "O": "4 Ra at 2.56 Å"}, "lowest_mixture_of_other_formulas": [{"formula": "RaFe2As2", "space_group": "I4/mmm", "share_of_atoms": 0.461, "formation_energy_eV_per_atom": -0.621, "structure_is_by_analogy": true}, {"formula": "Ra3Fe2O6", "space_group": "I4/mmm", "share_of_atoms": 0.362, "formation_energy_eV_per_atom": -2.289, "structure_is_by_analogy": true}, {"formula": "Ra3As4", "space_group": "Fdd2", "share_of_atoms": 0.092, "formation_energy_eV_per_atom": -1.071, "structure_is_by_analogy": true}, {"formula": "Ra3(AsO4)2", "space_group": "R-3m", "share_of_atoms": 0.086, "formation_energy_eV_per_atom": -2.455, "structure_is_by_analogy": true}], "energy_above_that_mixture_meV_per_atom": 283}, "structure": {"origin_choice": 2, "cell": {"a": 4.207, "c": 10.771}, "sites": [["Ra", "2c", 0.25, 0.25, 0.3652], ["Fe", "2a", 0.75, 0.25, 0], ["As", "2c", 0.25, 0.25, 0.8849], ["O", "2b", 0.75, 0.25, 0.5]], "relaxed_in": "r²SCAN", "before_relaxation": {"source": "a guess, made by putting other elements into another crystal's structure, with its cell estimated from like compounds, by learned potentials and a fit to DFT's volumes", "space_group": "P4/nmm", "origin_choice": 2, "cell": {"a": 4.263, "c": 10.782}, "sites": [["Ra", "2c", 0.25, 0.25, 0.3652], ["Fe", "2a", 0.75, 0.25, 0], ["As", "2c", 0.25, 0.25, 0.8899], ["O", "2b", 0.75, 0.25, 0.5]]}}, "notes_on_the_results": {"notes": ["No distortion of lower symmetry was looked for, except any that an order of spins or orbitals brings, so the crystal may be unstable against one.", "The values with spin–orbit coupling rest on a further run, with no atom moved and the spins started along c. All the others leave it out. The coupling's change in the states at the Fermi level is only rough, above all near a band's edge, since its tetrahedra aren't corrected for the bands' curvature.", "Through its 4 O, Ra shares edges with 4 Ra, and corners with 4 Ra (Ra–O–Ra 111°). Through its 4 As, Fe shares edges with 4 Fe, and corners with 4 Fe (Fe–As–Fe 119°).", "The strongest bonds, judged by their lengths, form layers, but the longer bonds between those, of which the shortest is Ra–As at 4.01 Å, add up to enough for the network to count as three-dimensional. They wouldn't if all were about 0.1 Å longer, so calling it three-dimensional says little about how firmly the layers hold.", "The formation energy is relative to bcc Ra, ferromagnetic bcc Fe, black As (not its usual form) and O₂ molecules.", "The relaxed crystal is itself among the listed phases, one built by analogy with a form of BaFeAsO."]}, "run_times": {"relaxation_and_ground_state": ["r²SCAN single point, 11 runs: from 29 s (8 atoms, 256 k-points, light settings) to 5.2 min (16 atoms, 128 k-points, spin-polarised, light settings) on 4 vCPUs (Intel Xeon), summing to 24 min.", "r²SCAN single point, 12 runs (spin-polarised, light settings): from 18 s (16 atoms, 128 k-points) to 2.3 min (32 atoms, 81 k-points) on 16 vCPUs, summing to 9.2 min.", "r²SCAN relaxation, 8 runs (spin-polarised): from 94 s (16 atoms, 256 k-points, 2 steps) to 17 min (32 atoms, 81 k-points, 12 steps) on 16 vCPUs, summing to 53 min.", "r²SCAN relaxation, 4 runs (8 atoms, spin-polarised): from 5.5 min (432 k-points, 4 steps) to 25 min (196 k-points, 13 steps) on 4 vCPUs (Intel Xeon), summing to 61 min.", "r²SCAN single point with band energies (8 atoms, 432 k-points, bands at 115 k-points, spin-polarised): 7.5 min on 4 vCPUs (Intel Xeon).", "r²SCAN single point with density of states (8 atoms, 147 k-points, 1,176-point k-mesh for the density of states, spin-polarised): 4.5 min on 4 vCPUs (Intel Xeon).", "r²SCAN+SOC single point with density of states (8 atoms, 147 k-points, 1,176-point k-mesh for the density of states): 11 min on 4 vCPUs (Intel Xeon).", "Together these used 24 vCPU-hours."]}}